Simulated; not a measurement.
{"formula": "V3SI3Br4", "space_group": "Cm", "property": "magnetic ground state among collinear orders", "method": {"name": "r²SCAN+U+rVV10 (U = 1 eV on V)", "program": "dft", "known_error": "On oxides and halides with a U in our tests, it told rightly whether a magnet has a net moment or is an antiferromagnet in 158 of 184, missed measured ordered moments by 0.3 μB on average, and gave an order to 10 of 11 that really have none. Its competing phases and elements may have used any of our builds. Put on one zero, their energies agreed within 0.13 meV per atom in nine of ten, but about one magnetic run in fifty ended in another state."}, "notes": ["The moments are spins alone, and a site's is that within a sphere whose radius is about 0.4 of its atom's shortest bond.", "A label such as V2 counts that element's sites, in the structure's order.", "The values with spin–orbit coupling rest on a further run, with no atom moved and the spins started along c. All the others leave it out.", "In our tests on five chlorides and bromides, the gap in r²SCAN with a U was up to 1.5 eV too narrow.", "With spin–orbit coupling a gap in r²SCAN+U+rVV10 is usually too narrow, so it needn't be nearer the real one than the gap without.", "With a U, an order of the d orbitals can distort a crystal far more than it really does."], "caution": "Some of these results are doubtful; see the notes after them.", "values": {"magnetic_order": "ferromagnetic", "kind_of_order_is_decided_in_this_method": true, "net_moment_μB_per_formula_unit": 6.0, "magnetisation_T": 0.22, "site_moments_μB": {"V2": 1.84, "V1": 1.9, "S": -0.08, "I2": -0.09, "I1": -0.08, "Br3": -0.05, "Br1": -0.03}, "with_spin_orbit": {"sizes_of_spin_moments_μB": {"V": 1.86}, "net_spin_moment_μB_per_formula_unit": 6.02}, "without_it_on_the_same_k_points": {"sizes_of_spin_moments_μB": {"V": 1.86}, "net_spin_moment_μB_per_formula_unit": 6.0}, "list_of_orders": [{"order": "parallel spins", "energy_meV_per_magnetic_atom": 0}, {"order": "spins opposed in none of the V2–V2 pairs at 3.49 Å, none of the V1–V2 pairs at 3.57 Å, none at 3.99 Å and all of the V2–V2 pairs at 6.35 Å", "energy_meV_per_magnetic_atom": 1.1}, {"order": "spins opposed in none of the V2–V2 pairs at 3.49 Å, none of the V1–V2 pairs at 3.57 Å, half at 3.99 Å and none of the V2–V2 pairs at 6.35 Å", "energy_meV_per_magnetic_atom": 8.7}, {"order": "spins opposed in all of the V2–V2 pairs at 3.49 Å, half of the V1–V2 pairs at 3.57 Å, half at 3.99 Å and none of the V2–V2 pairs at 6.35 Å", "energy_meV_per_magnetic_atom": 18.8}]}, "structure": {"cell": {"a": 13.125, "b": 7.498, "c": 6.348, "beta": 90.29}, "sites": [["V", "2a", 0, 0, 0], ["V", "4b", 0.2369, 0.2327, 0.9972], ["S", "2a", 0.1591, 0, 0.8037], ["I", "2a", 0.6593, 0, 0.7434], ["I", "4b", 0.409, 0.2496, 0.7478], ["Br", "2a", 0.3221, 0, 0.235], ["Br", "2a", 0.8245, 0, 0.2213], ["Br", "4b", 0.0784, 0.2415, 0.2316]], "relaxed_in": "r²SCAN+U+rVV10 (U = 1 eV on V)", "starting_structure": "a calculated one, made by putting other elements into a structure from the Materials Project or the Crystallography Open Database and relaxing it with the learned potential PET-OMat"}, "ground_state": {"method": "r²SCAN+U+rVV10", "program": "dft", "energy_above_hull_meV_per_atom": 55}, "notes_on_the_results": {"notes": ["By their coarse meshes of k-points, the list's energies can be several meV off.", "The crystal's relaxation began in space group P3m1 with 11 atoms in the primitive cell, and didn't keep that symmetry.", "This is the lowest state found from 19 collinear starts. The list's distances and energies, per V, are from rougher runs with fewer k-points, on the structure relaxed from parallel spins. With the full k-points, and relaxed only where that promised a gain, the best other state lies 1.1 meV per V higher. The list leaves out further states, from +9.4 up.", "The electrons with a U may settle in several states, and this is the lowest that a search found in this cell. The orbitals with a U have less symmetry than the starting structure, and the atoms were free to follow."]}}